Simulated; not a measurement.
{"formula": "BaAg2S2", "space_group": "P-3m1", "property": "large polarons", "method": {"name": "r²SCAN, by Fröhlich's model and Feynman's solution of it, from the band masses, the Born charges and the vibrations at Γ", "program": "dft", "known_error": "In our tests on six simple semiconductors and halides, the electrons' coupling lay within 20% of the value that follows from measurements in five (listed by Devreese, arXiv:cond-mat/0004497) and was half of it in CuCl (whose measured phonon we took from memory), and holes, edges of d or f bands and compounds of Pb, Bi or Po weren't tested."}, "notes": ["Masses are in electron masses, at the polar phonons' energy from each band edge, and α is the Fröhlich coupling. The model leaves out short-range forces, which can trap a carrier whatever its α.", "The remaining notes are on the crystal's structure and ground state.", "A real form can lie above another if it is made at high pressure or temperature. DFT can also misrank two forms, as r²SCAN puts rutile above anatase, and hcp Co above bcc.", "r²SCAN puts Cu's and Ag's filled d levels too high, so such a compound's gap is typically 0.6 to 1.1 eV too narrow, and can close."], "caution": "Some of these results are doubtful; see the notes after them.", "values": {"electron_frohlich_coupling": 0.927, "electron_polaron_binding_meV": 26, "electron_polaron_mass_m_e": 0.25, "hole_frohlich_coupling": 1.7, "hole_polaron_binding_meV": 48, "hole_polaron_mass_m_e": 1.1, "mean_longitudinal_polar_phonon_meV": 27}, "structure": {"cell": {"a": 4.385, "c": 7.241}, "sites": [["Ag", "2d", "1/3", "2/3", 0.3764], ["Ba", "1a", 0, 0, 0], ["S", "2d", "1/3", "2/3", 0.7441]], "relaxed_in": "r²SCAN", "starting_structure": "a measured one from the Crystallography Open Database"}, "ground_state": {"method": "r²SCAN", "program": "dft", "energy_above_hull_meV_per_atom": 26, "magnetic_order": "none"}, "notes_on_the_results": {"notes": ["ε∞ is 6.42 and ε₀ is 15.0, and 1/ε∞ − 1/ε₀, as a mean over directions, is 0.0892. The longitudinal polar modes that screen most lie at about 29 meV.", "Electrons, at Γ: the conductivity mass is 0.21, and α uses ⟨√m⟩² = 0.21. Summed over the polar modes, α is 0.93, and with a mean phonon of 27 meV the length √(ħ/2mω) is 25.7 Å. The polaron is bound by 25.5 meV, and its mass is 0.25.", "Holes, at Γ: the conductivity mass is 0.76, and α uses ⟨√m⟩² = 0.72, over 2 bands. Summed over the polar modes, α is 1.70, and with a mean phonon of 27 meV the length √(ħ/2mω) is 13.9 Å. The polaron is bound by 47.6 meV, and its mass is 1.1. The bands' mixing, which is left out, would make the polaron heavier. By direction and band, the masses run from about 0.20 to 2.0 or more, so one mass stands for them only roughly.", "With so narrow a calculated gap, ε∞ and a light band's mass can be far off, and the polarons' values with them.", "The remaining notes are on the crystal's structure and ground state.", "The crystal lies 26 meV per atom above another structure of this formula, one from our own calculations in space group R-3."]}, "run_times": {"this_property": ["r²SCAN DFPT Γ-point phonons, permittivity and Born charges with their ground state (5 atoms, 240 k-points, further k-points of its own for the field's response): 23 s on 16 vCPUs (AMD EPYC).", "r²SCAN single point with band energies, 2 runs (5 atoms, 108 k-points): 6 s (bands at 7 k-points) and 7 s (bands at 56 k-points) on 4 vCPUs (AMD EPYC).", "Together these used 7.0 vCPU-minutes."]}}